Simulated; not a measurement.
{"formula": "NaTl3MnCl6", "space_group": "R-3c", "property": "magnetic ground state among collinear orders", "method": {"name": "r²SCAN+U+rVV10 (U = 1.7 eV on Mn)", "program": "dft", "known_error": "On oxides and halides with a U in our tests, it told rightly whether a magnet has a net moment or is an antiferromagnet in 158 of 184, missed measured ordered moments by 0.3 μB on average, and gave an order to 10 of 11 that really have none. Its competing phases and elements may have used any of our builds. Put on one zero, their energies agreed within 0.13 meV per atom in nine of ten, but about one magnetic run in fifty ended in another state."}, "notes": ["The moments are spins alone, and a site's is that within a sphere whose radius is about 0.4 of its atom's shortest bond.", "The values with spin–orbit coupling rest on a further run, with no atom moved and the spins started along c. All the others leave it out.", "In our tests on five chlorides and bromides, the gap in r²SCAN with a U was up to 1.5 eV too narrow.", "With spin–orbit coupling a gap in r²SCAN+U+rVV10 is usually too narrow, so it needn't be nearer the real one than the gap without."], "caution": "Some of these results are doubtful; see the notes after them.", "values": {"magnetic_order": "antiferromagnetic", "kind_of_order_is_decided_in_this_method": false, "net_moment_μB_per_formula_unit": 0.0, "site_moments_μB": {"Mn": [4.49, -4.49]}, "with_spin_orbit": {"sizes_of_spin_moments_μB": {"Mn": 4.49}}, "without_it_on_the_same_k_points": {"sizes_of_spin_moments_μB": {"Mn": 4.49}}, "list_of_orders": [{"order": "spins opposed in all of the Mn–Mn pairs at 6.91 Å and 1/3 at 7.38 Å", "energy_meV_per_magnetic_atom": -0.2}, {"order": "spins opposed in none of the Mn–Mn pairs at 6.91 Å and 2/3 at 7.38 Å", "energy_meV_per_magnetic_atom": -0.2}, {"order": "the ground state's order (spins opposed in all of the Mn–Mn pairs at 6.91 Å and all at 7.38 Å)", "energy_meV_per_magnetic_atom": -0.2}, {"order": "spins opposed in half of the Mn–Mn pairs at 6.91 Å and half at 7.38 Å", "energy_meV_per_magnetic_atom": -0.2}, {"order": "parallel spins", "energy_meV_per_magnetic_atom": 0}]}, "structure": {"cell": {"a": 12.15, "c": 13.822}, "sites": [["Na", "6a", 0, 0, 0.25], ["Tl", "18e", 0.3778, 0, 0.25], ["Mn", "6b", 0, 0, 0], ["Cl", "36f", 0.0278, 0.1797, 0.389]], "relaxed_in": "r²SCAN+U+rVV10 (U = 1.7 eV on Mn)", "starting_structure": "a guess, made by putting other elements into another crystal's structure, and relaxing or resizing it with learned potentials"}, "ground_state": {"method": "r²SCAN+U+rVV10", "program": "dft", "energy_above_hull_meV_per_atom": 6}, "notes_on_the_results": {"notes": ["By their coarse meshes of k-points, the list's energies can be several meV off.", "The lowest orders that were compared lie within 1 meV per magnetic atom of each other, so in this method the crystal would order only below about 10 K, if at all, unless other pairs of spins couple more strongly.", "The magnetic order is undecided, since the lowest states are too close to rank with confidence. One of them has a net moment of 5.0 μB per formula unit, and the values are for another. Spins are opposed in all of the Mn–Mn pairs at 6.91 Å and in all at 7.38 Å. The spins form alternating (101) layers, 4.2 Å apart. With its spins parallel, the net moment is 5.00 μB per formula unit, which counts the spin outside the spheres too.", "This is the lowest state found from five collinear starts. The list's distances and energies, per Mn, are from rougher runs with fewer k-points, on the structure relaxed from parallel spins. With the full k-points, and relaxed only where that promised a gain, this state lies 0.2 meV per Mn below parallel spins. Relaxing this order promised next to no gain, so its structure is the one to which the parallel start relaxed. The gap depends on the order: in r²SCAN+U+rVV10 and on the same k-points, another state, with a net moment of 5.0 μB per formula unit, has a gap that is 0.09 eV narrower."]}}